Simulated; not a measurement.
{"material": "amorphous SiO₂/largely crystalline HfO₂ with an oxide layer of Al, at 3.6×10¹⁴ cations/cm²", "family": "thinner and thicker dipole layers between amorphous silica and largely crystalline hafnia", "design": {"dopant": "Al", "codopant": null, "share": 50, "cations": 4}, "added_cations_1e14_per_cm2": {"Al": 3.63}, "method": "Learned potentials made this structure. NEP89 quenched the two films, and PET-MAD relaxed them, and then, with every mass set to 25 u, melted the middle of the stack at 5000 K, held it at 3200 K for 4.5 ps, cooled it to 1400 K in 9 ps and then to 100 K, and relaxed it. r²SCAN at 500 eV (PAW, Γ point, dipole correction) then relaxed it for up to 12 steps, towards 0.12 eV/Å. Atoms tagged 0 stayed where the potentials put them, and those tagged 2 moved as one body. The undoped stacks' and crystalline oxides' values were calculated beforehand in the DFT code, with the same PAW files. A threshold shift is the vacuum step of a blank, which is the same stack with a layer of HfO₂, less this stack's. The blank's layer has as many cations as this one. What HSE06 adds to the blank is taken from a blank with eight. No cell was tested for whether bonds still join the silica to the hafnia.", "check_against_measurements": "At this dose the method failed its check. With La, Al and Y, mean shifts from the blank were 0.165 V off, where predicting no shift gives 0.166, though the three came out in the measured order. From the stack with no layer, which wasn't the check's zero, they were 0.05 V off. The measured values were interpolated or scaled from other doses, and the other elements and quantities are unchecked at this one. Measured with Al alone, in other stacks: +40 mV for each 10¹⁴/cm² (Suarez-Segovia et al., IEEE Electron Device Letters), and +0.12 V for 0.56 nm of its oxide (Zheng et al., IEEE Transactions on Electron Devices, 2022).", "limits": "There is no silicon channel, gate metal or fixed charge, and the layer was put at the interface by hand. The potentials have no explicit long-range electrostatics. PET-MAD's energies favour large dipoles more than r²SCAN's do, so it probably exaggerates differences between layers. The slab's free faces can set its gap. The melt's height is fixed by an assumed volume for each oxide, which the added thickness mostly repeats.", "note": "This is one small glass. Its step scatters from glass to glass by 0.6 to 1.2 V, depending on the layer, so only the mean of many is a prediction. A state's shares are as the DFT code divides it among the atoms, and another division would give other shares.", "zero_of_the_shifts": "The blank only adds HfO₂ to HfO₂, which should shift nothing, yet its vacuum step lies 0.21 ± 0.05 V from that of the stack with no layer, for an unknown cause. So the zero of these shifts is unsure by about that much, and those from the blank were mostly more negative than the measured ones.", "threshold_shift_of_all_cells_V": {"mean": 0.254, "standard_error": 0.081, "cells": 128, "mean_from_the_stack_with_no_layer": 0.468}, "r2SCAN": {"vacuum_step_hafnia_less_silica_eV": -1.515, "slab_gap_eV": 4.074, "highest_filled_state_shares": {"O": 0.94, "Si": 0.02, "Hf": 0.03, "Al": 0.01}, "lowest_empty_state_shares": {"O": 0.38, "Si": 0.0, "Hf": 0.61, "Al": 0.01}, "threshold_shift_V": -0.123, "largest_force_left_eV_per_angstrom": 0.596, "dopants": {"Al": {"effective_coordination_number": 4.58, "oxygen_bond_angstrom": 1.834, "share_of_its_oxygens_on_Si": 0.37, "share_of_its_oxygens_on_Hf": 0.84}}, "Si_O_Si_bridges": 41, "oxygens_on_one_Si": 14, "O_O_bonds": 0}, "HSE06_on_that_structure": {"vacuum_step_hafnia_less_silica_eV": -1.613, "slab_gap_eV": 5.175}, "structure_from_the_learned_potentials": {"cell_angstrom": [10.5, 10.5, 27.0], "elements": "O O Si O Si O Si O O O O Si O Si O O Si O O O O O O Si O O O O Si O O O Si Si Si O O Si O O Si O Si O O Si Si O O Si O Si Si O Si Si O O O O O O O O O O O Si O O Si Si O O Hf Hf O O O Hf Hf O O O O Hf Hf O Hf O Hf Hf O O O O O O O Hf Hf O O O O O O O O O Hf Hf O O O Hf Hf O O Hf O Hf O O O O Hf O Hf Hf O Hf Hf O O O O O Hf O Hf O O O Al O O O O Al Al O Al O", "tags": "0000110011101101010100000011000010000101101100111010111101000110010010101112212211121221222121112122111121111221121212222122211122211222121212211111111111", "positions_angstrom": [[2.664, 7.051, 7.242], [5.564, 3.476, 7.713], [6.219, 0.589, 6.743], [2.446, 10.055, 8.653], [1.661, 2.613, 13.769], [7.052, 0.22, 10.487], [6.163, 3.412, 6.213], [1.375, 8.033, 5.209], [6.109, 9.993, 12.909], [7.078, 6.452, 10.068], [10.169, 8.49, 11.796], [8.824, 4.387, 7.031], [5.293, 7.422, 11.861], [5.735, 3.164, 11.065], [7.292, 1.156, 7.855], [0.526, 5.97, 11.366], [5.41, 6.345, 5.719], [3.966, 7.179, 9.585], [6.736, 7.254, 5.41], [0.064, 10.285, 9.533], [0.376, 8.959, 7.46], [8.032, 5.595, 7.711], [9.531, 3.603, 8.271], [0.558, 3.048, 8.293], [3.46, 4.846, 8.292], [6.916, 9.828, 6.009], [2.855, 1.653, 13.238], [6.827, 2.759, 9.952], [0.179, 8.973, 5.862], [4.008, 6.889, 5.025], [3.392, 2.081, 8.313], [5.607, 4.732, 5.395], [0.566, 5.24, 12.824], [7.649, 8.38, 6.201], [3.836, 6.4, 8.169], [9.908, 4.815, 5.89], [5.872, 1.86, 5.746], [0.064, 9.801, 12.678], [5.21, 6.528, 7.318], [1.314, 8.003, 9.795], [0.014, 1.19, 10.295], [7.77, 8.082, 7.811], [3.901, 7.874, 11.066], [9.473, 7.086, 9.55], [9.162, 8.438, 5.563], [3.307, 0.58, 7.691], [8.038, 6.806, 8.832], [0.326, 0.673, 11.803], [9.527, 5.011, 13.227], [0.934, 4.253, 5.785], [1.289, 3.782, 12.69], [4.21, 3.451, 8.577], [7.554, 1.406, 9.457], [5.546, 1.746, 11.984], [1.074, 9.278, 8.842], [6.886, 0.64, 12.067], [0.987, 2.714, 5.163], [4.406, 3.446, 10.197], [1.383, 4.032, 7.314], [1.86, 5.415, 5.151], [4.829, 0.07, 7.439], [0.919, 2.498, 9.805], [9.047, 1.685, 9.937], [2.594, 0.757, 6.236], [7.766, 3.491, 6.231], [6.159, 4.423, 11.936], [0.278, 0.039, 5.356], [2.464, 6.873, 5.622], [3.833, 9.524, 11.091], [0.528, 1.597, 7.545], [0.104, 7.359, 10.675], [1.073, 1.298, 6.015], [4.284, 6.778, 14.631], [1.202, 6.155, 14.016], [8.476, 5.179, 17.817], [2.427, 8.708, 21.554], [0.957, 8.71, 20.161], [9.662, 5.38, 16.155], [8.928, 8.719, 19.953], [2.429, 1.706, 21.554], [5.859, 8.682, 17.684], [10.09, 10.424, 18.367], [4.77, 6.948, 18.23], [1.282, 10.459, 21.975], [8.244, 3.026, 14.768], [2.428, 5.204, 21.552], [10.345, 3.457, 20.438], [10.115, 3.584, 18.186], [7.682, 5.209, 21.538], [3.726, 6.956, 21.924], [5.091, 6.958, 20.448], [0.997, 4.01, 16.731], [3.725, 10.457, 21.929], [3.986, 9.248, 13.969], [5.073, 2.142, 16.401], [1.805, 8.288, 15.898], [8.928, 1.708, 19.956], [1.965, 3.427, 15.154], [0.96, 5.206, 20.155], [5.089, 10.458, 20.451], [3.648, 5.283, 17.974], [7.483, 10.104, 17.875], [4.78, 10.37, 18.231], [6.944, 4.934, 16.368], [3.674, 8.712, 19.968], [7.069, 6.438, 13.45], [10.21, 6.944, 18.252], [2.571, 3.407, 17.813], [1.846, 5.812, 17.038], [6.203, 8.709, 20.155], [5.092, 3.457, 20.448], [8.161, 4.929, 14.574], [7.642, 3.088, 17.865], [6.206, 1.706, 20.162], [5.052, 3.895, 18.261], [10.347, 6.958, 20.437], [3.622, 1.484, 17.545], [8.978, 6.961, 21.906], [6.535, 10.456, 21.973], [7.68, 8.709, 21.54], [8.931, 5.21, 19.953], [5.689, 7.979, 13.996], [1.281, 3.458, 21.975], [8.977, 10.461, 21.917], [3.678, 1.705, 19.968], [9.949, 8.507, 16.187], [0.676, 10.138, 15.5], [2.149, 0.657, 16.539], [7.683, 1.707, 21.544], [10.343, 10.461, 20.441], [3.726, 3.453, 21.924], [4.07, 0.186, 12.655], [8.641, 1.302, 17.839], [6.206, 5.209, 20.154], [6.536, 3.461, 21.969], [1.284, 6.955, 21.97], [6.16, 8.613, 15.817], [8.976, 3.46, 21.909], [8.977, 8.662, 17.894], [3.677, 5.204, 19.968], [2.58, 7.632, 14.058], [0.959, 1.709, 20.159], [6.537, 6.96, 21.968], [7.546, 7.224, 17.941], [0.626, 7.145, 16.624], [9.388, 0.933, 16.062], [1.406, 9.499, 13.599], [9.569, 10.107, 13.927], [8.101, 1.336, 12.77], [6.516, 6.125, 11.696], [9.077, 1.475, 14.268], [0.395, 1.703, 14.246], [6.167, 3.397, 16.95], [2.749, 7.378, 12.066]]}, "structure_after_r2SCAN": {"cell_angstrom": [10.5, 10.5, 27.0], "elements": "O O Si O Si O Si O O O O Si O Si O O Si O O O O O O Si O O O O Si O O O Si Si Si O O Si O O Si O Si O O Si Si O O Si O Si Si O Si Si O O O O O O O O O O O Si O O Si Si O O Hf Hf O O O Hf Hf O O O O Hf Hf O Hf O Hf Hf O O O O O O O Hf Hf O O O O O O O O O Hf Hf O O O Hf Hf O O Hf O Hf O O O O Hf O Hf Hf O Hf Hf O O O O O Hf O Hf O O O Al O O O O Al Al O Al O", "tags": "0000110011101101010100000011000010000101101100111010111101000110010010101112212211121221222121112122111121111221121212222122211122211222121212211111111111", "positions_angstrom": [[2.664, 7.051, 7.242], [5.564, 3.476, 7.713], [6.219, 0.589, 6.743], [2.446, 10.055, 8.653], [1.726, 2.775, 13.649], [6.906, 0.142, 10.351], [6.163, 3.412, 6.213], [1.375, 8.033, 5.209], [5.991, 9.866, 12.813], [6.949, 6.41, 9.966], [10.121, 8.554, 11.726], [8.824, 4.387, 7.031], [5.112, 7.312, 11.778], [5.724, 3.085, 11.08], [7.292, 1.156, 7.855], [0.384, 6.0, 11.299], [5.41, 6.345, 5.719], [3.861, 7.189, 9.572], [6.736, 7.254, 5.41], [0.088, 10.292, 9.553], [0.376, 8.959, 7.46], [8.032, 5.595, 7.711], [9.531, 3.603, 8.271], [0.558, 3.048, 8.293], [3.46, 4.846, 8.292], [6.916, 9.828, 6.009], [2.656, 1.61, 13.027], [6.823, 2.708, 9.979], [0.179, 8.973, 5.862], [4.008, 6.889, 5.025], [3.392, 2.081, 8.313], [5.607, 4.732, 5.395], [0.337, 5.205, 12.7], [7.649, 8.38, 6.201], [3.836, 6.4, 8.169], [9.908, 4.815, 5.89], [5.872, 1.86, 5.746], [0.145, 9.817, 12.596], [5.21, 6.528, 7.318], [1.269, 7.991, 9.77], [0.014, 1.209, 10.284], [7.77, 8.082, 7.811], [3.706, 7.821, 11.068], [9.37, 7.132, 9.552], [9.162, 8.438, 5.563], [3.307, 0.58, 7.691], [7.979, 6.802, 8.803], [0.358, 0.739, 11.801], [9.327, 4.695, 12.873], [0.934, 4.253, 5.785], [1.404, 3.972, 12.598], [4.21, 3.451, 8.577], [7.539, 1.359, 9.446], [5.48, 1.667, 11.965], [1.073, 9.287, 8.834], [6.77, 0.492, 11.946], [0.987, 2.714, 5.163], [4.427, 3.473, 10.208], [1.383, 4.032, 7.314], [1.86, 5.415, 5.151], [4.829, 0.07, 7.439], [0.908, 2.519, 9.807], [9.028, 1.632, 9.926], [2.594, 0.757, 6.236], [7.766, 3.491, 6.231], [6.2, 4.344, 11.991], [0.278, 0.039, 5.356], [2.464, 6.873, 5.622], [3.636, 9.468, 11.193], [0.528, 1.597, 7.545], [0.021, 7.402, 10.632], [1.073, 1.298, 6.015], [4.133, 6.767, 14.639], [0.766, 6.171, 13.968], [7.909, 4.829, 17.221], [1.89, 8.198, 20.87], [0.42, 8.2, 19.477], [9.131, 5.016, 15.578], [8.39, 8.209, 19.27], [1.892, 1.196, 20.87], [5.252, 8.19, 17.189], [9.622, 9.802, 17.586], [4.191, 6.431, 17.594], [0.744, 9.949, 21.291], [7.752, 2.718, 14.418], [1.891, 4.694, 20.868], [9.808, 2.947, 19.754], [9.562, 3.047, 17.62], [7.145, 4.699, 20.854], [3.189, 6.446, 21.24], [4.554, 6.448, 19.764], [0.472, 3.259, 16.215], [3.188, 9.947, 21.245], [3.88, 9.175, 14.043], [4.751, 1.579, 15.662], [1.304, 7.898, 15.812], [8.391, 1.198, 19.272], [2.348, 3.317, 15.034], [0.423, 4.696, 19.471], [4.552, 9.948, 19.767], [3.025, 4.738, 17.239], [6.935, 9.723, 17.503], [4.258, 9.914, 17.579], [6.402, 4.568, 15.721], [3.136, 8.202, 19.284], [6.981, 6.471, 13.208], [9.53, 6.439, 17.596], [1.94, 2.886, 17.498], [1.175, 5.194, 16.535], [5.666, 8.199, 19.471], [4.555, 2.947, 19.764], [7.74, 4.598, 14.011], [7.042, 2.702, 17.296], [5.668, 1.196, 19.478], [4.432, 3.258, 17.499], [9.81, 6.448, 19.753], [3.274, 1.212, 16.976], [8.441, 6.451, 21.222], [5.998, 9.946, 21.289], [7.143, 8.199, 20.856], [8.394, 4.7, 19.269], [5.58, 7.886, 13.831], [0.744, 2.948, 21.291], [8.44, 9.951, 21.233], [3.14, 1.195, 19.284], [9.388, 7.976, 15.52], [0.205, 9.692, 15.589], [1.678, 0.432, 16.146], [7.146, 1.197, 20.86], [9.806, 9.951, 19.757], [3.188, 2.943, 21.24], [3.941, 0.136, 12.74], [7.989, 0.933, 17.3], [5.668, 4.699, 19.47], [5.999, 2.951, 21.285], [0.747, 6.445, 21.286], [6.395, 8.282, 15.56], [8.439, 2.95, 21.225], [8.288, 8.143, 17.148], [3.14, 4.694, 19.284], [2.393, 7.595, 14.077], [0.422, 1.199, 19.475], [6.0, 6.45, 21.284], [6.928, 6.656, 17.516], [0.007, 6.511, 15.888], [9.143, 0.867, 15.73], [1.395, 9.409, 13.554], [9.668, 10.218, 13.816], [8.097, 1.098, 12.502], [6.388, 6.096, 11.56], [8.973, 1.465, 14.024], [0.169, 2.396, 14.25], [5.706, 2.964, 16.178], [2.598, 7.257, 12.088]]}, "run_times": ["melt and quench of 2 cells with the learned potential PET-MAD, 64 runs (154 atoms): 1,910 to 7,190 s each on 4 vCPUs (AMD EPYC, Intel Xeon).", "r²SCAN relaxation, 128 runs (154 atoms): 103 to 840 s each on 16 vCPUs (AMD EPYC, Intel Xeon).", "HSE06 single point, 4 runs (154 atoms): 361 to 595 s each on 16 vCPUs (AMD EPYC)."]}